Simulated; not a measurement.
{"formula": "Fe8N", "space_group": "I4/mmm", "property": "magnetic ground state among collinear orders", "method": {"name": "r²SCAN", "program": "dft", "known_error": "On metals of V to Ni other than oxides and halides in our tests, it told rightly whether a magnet has a net moment or is an antiferromagnet in 82 of 96, made strong magnets' net moments 14% too large on average, and gave moments to 13 of 22 that have no magnetic order."}, "notes": ["The moments are spins alone, and a site's is that within a sphere whose radius is about 0.4 of its atom's shortest bond.", "A label such as Fe1 counts that element's sites, in the structure's order.", "Moments that are too large can reverse the polarisation's sign, as they do in iron.", "In our tests r²SCAN made most magnetic metals' net moments too large, a few by over half. A weak moment can be several times too large, and even a large one may not be real."], "caution": "Some of these results are doubtful; see the notes after them.", "structure": {"cell": {"a": 5.72, "c": 6.172}, "sites": [["Fe", "4d", 0, 0.5, 0.25], ["Fe", "4e", 0, 0, 0.2986], ["Fe", "8h", 0.2409, 0.2409, 0], ["N", "2a", 0, 0, 0]], "relaxed_in": "r²SCAN", "starting_structure": "a calculated one from the Materials Project"}, "values": {"magnetic_order": "ferromagnetic", "kind_of_order_is_decided_in_this_method": true, "net_moment_μB_per_formula_unit": 21.09, "magnetisation_T": 2.43, "site_moments_μB": {"Fe1": 3.02, "Fe2": 2.41, "Fe3": 2.56, "N": -0.03}, "spin_polarisation_at_fermi_level_percent": -39, "list_of_orders": [{"order": "parallel spins", "energy_meV_per_magnetic_atom": 0}, {"order": "spins opposed in none of the Fe2–Fe3 pairs at 2.44 Å, 1/4 of the Fe1–Fe3 pairs at 2.54 Å, half of the Fe1–Fe1 pairs at 3.09 Å, all of the Fe2–Fe2 pairs at 3.69 Å and all of the Fe3–Fe3 pairs at 3.90 Å", "energy_meV_per_magnetic_atom": 164}, {"order": "spins opposed in none of the Fe2–Fe3 pairs at 2.44 Å, half of the Fe1–Fe3 pairs at 2.54 Å, all of the Fe1–Fe1 pairs at 3.09 Å, none of the Fe2–Fe2 pairs at 3.69 Å and none of the Fe3–Fe3 pairs at 3.90 Å", "energy_meV_per_magnetic_atom": 222}]}, "measured": ["The measured magnetic order is ferromagnetic (quoted by Zieschang et al., Chemistry of Materials, 2017).", "A real order can be non-collinear, or repeat over a longer distance than any of the few arrangements that are calculated.", "Measured: saturation magnetisation 2.3 T (α'' tetragonal, bulk).", "Measured: saturation magnetisation 2.41 T (298 K).", "Measured: saturation magnetisation 2.3 T (α'', 4.2 K).", "Measured: saturation moment per atom 2.58 μB (α'', body-centred tetragonal, per Fe atom).", "Measured: saturation moment per atom 2.49 μB (α″, at unit-cell volume 205.8 A3)."], "ground_state": {"method": "r²SCAN", "program": "dft", "energy_above_hull_meV_per_atom": 0}, "notes_on_the_results": {"notes": ["By their coarse meshes of k-points, the list's energies can be several meV off.", "The polarisation is averaged over about 0.1 eV, and is negative since it favours the minority spin.", "The pairs that N bridges at over 140° are Fe–N–Fe at 3.69 Å (180°) and 3.90 Å (180°).", "This is the lowest state found from 23 collinear starts. The list's distances and energies, per Fe, are from rougher runs with fewer k-points, on the structure relaxed from parallel spins. With the two compared states relaxed and with the full k-points, the best other state of short period (spins opposed in all of the Fe2–Fe3 pairs at 2.44 Å, none of Fe1–Fe3 at 2.54 Å, none of Fe1–Fe1 at 3.09 Å, none of Fe2–Fe2 at 3.69 Å and none of Fe3–Fe3 at 3.90 Å) lies 223 meV per Fe higher. An order that turns over less often, as with two layers up and two down, lies closer to parallel spins, at +164 meV per Fe in the rougher runs, but isn't counted as the best other state. The list leaves out further states, from +227 up."]}}